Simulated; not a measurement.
{"title": "On bare wurtzite ZnO(10-10), TiCl₄ converts the oxide: one Zn atom leaves with Cl ligands, and the rest of the reagent stays", "sort": "conversion", "process": "A model of a step in thermal atomic layer etching. Materials and reagents are varied systematically, so this pair needn't be a known or workable etch.", "surface": "bare wurtzite ZnO(10-10). The reacting atom is one of the top Zn atoms, chosen for its low coordination. It starts with 3 O as neighbours.", "notation": "Each energy is that of its equation's right side less the left, so it's negative where energy is released. What isn't in square brackets is a gas.", "series": [{"series": "On oxides, TiCl₄ converts the oxide: a metal atom leaves with Cl ligands, and the rest of the reagent stays", "what_changes": "the surface", "here": "bare wurtzite ZnO(10-10)"}, {"series": "On bare wurtzite ZnO(10-10), a reagent converts the oxide: one Zn atom leaves with Cl ligands, and the rest of the reagent stays", "what_changes": "the reagent", "here": "TiCl₄"}, {"series": "On bare wurtzite ZnO(10-10), MCl₄ converts the oxide: one Zn atom leaves with Cl ligands, and the rest of the reagent stays", "what_changes": "the central atom M", "here": "Ti"}], "method": {"slab": "The slab was cut from the bulk crystal, with 4 bilayers, of which the lowest 2 are held. Its back is bare and relaxed. For this record DFT relaxed all but the 64 held atoms of the slab's 128 (Zn₆₄O₆₄), in a periodic cell of 12.23 by 12.23 Å at 116° (1.34 nm²) that is 30 Å high.", "dft": "Plane-wave PAW DFT in our DFT code, with a cutoff of 570 eV (around which the plane waves fade out), the Γ point alone, Gaussian smearing of 0.02 eV and a dipole correction. Each gas is one molecule in a box, at the same cutoff. Structures were converged on r²SCAN+rVV10's own forces, to 0.03 eV/Å unless a doubt says otherwise, by our optimiser, in which a learned potential only chooses the next point. Each energy is then a single point with a search for lower electronic states, magnetic ones included. The values in HSE06-D3(BJ), rev-vdW-DF2, RPBE and ωB97M-V are such single points on r²SCAN+rVV10's structures, and not those methods' own minima or saddles. RPBE has no dispersion term, so can put a state that dispersion binds, as it does a large adsorbed molecule, far too high. The values on a finer k-mesh are single points on the same structures.", "search": "Each changed surface was searched with the potential PET-MAD-S 1.6, learned from r²SCAN without spin, with D3(BJ) added, in 432 relaxations from random starts, short hot dynamics, ligands placed anew and hops of anions. Only forms in which every ligand is whole and bonded to some metal atom or the new centre, and no other metal atom has moved by over 1.6 Å, were counted. Those counts include a deeper search, from new starts and with more moves of anions, for the surface with 1 Ti in place of its Zn atom, and 2 Cl adsorbed. Molecules' shapes and spins were searched with the learned potential OrbMol-v2. DFT relaxed the lowest one or few of each, and its own lowest is given. A lower form may exist."}, "known_errors": ["This sort of step hasn't been checked against measurements on surfaces.", "A search with twice the effort and another seed led DFT to a form of one of the changed surfaces over 0.1 eV lower in 11 of 46 repeated cases (by up to 1.33 eV). Those repeats were made without any deeper search. On halides, slabs with 1.5 to 2.1 times the atoms changed 12 cases' energies by 0.076 eV on average (2.1% of their mean size), and by at most 0.22. VASP, on the same structures and where it found the same total moments, changed 26 cases' energies by 0.035 eV on average (1.3% of their mean size), and by at most 0.18. A finer k-mesh changed 24 cases' energies by 0.007 eV on average (0.2% of their mean size), and by at most 0.08.", "With two or more ligands on the atom, one search alone can miss a far lower form. ", "Molecules and crystals passed our check of the changes between like cases, against measured or tabulated enthalpies, which include the vibrations that these energies lack. r²SCAN+rVV10's mean errors, with their shares of the enthalpies' mean size, were 0.17 eV (5%) for 19 sublimations of halides, 0.10 eV (9%) for 13 gaseous dimers and adducts, 0.31 eV (33%) for 9 gas reactions that each exchange two to four F for Cl (half of it from InF₃ alone) and 0.33 eV (35%) for 4 reactions that form gaseous acetylacetonates. In the first two groups its values mostly lie above the enthalpies. On r²SCAN+rVV10's structures the four shares were 4, 8, 50 and 52% in HSE06-D3(BJ); 11, 10, 39 and 46% in rev-vdW-DF2; 43, 42, 41 and 53% in RPBE; 4, 5, 35 and 24% in ωB97M-V.", "Energies are electronic ones, extrapolated to no smearing, with no zero-point, thermal or entropy terms and no spin–orbit coupling. They hold for this slab and coverage, and the slab's size wasn't varied for this case.", "These are differences between minima. No barrier was calculated, nor any decomposition of the ligands, and each gas is the one written molecule, though some would condense or form larger ones.", "A conversion counts from the free reagent and the bare surface, so it includes the binding of all that stays. The merely adsorbed reagent may lie far lower, so a negative value doesn't show that the oxide is etched."], "values": [{"quantity": "energy of the conversion", "definition": "[the starting surface] + TiCl₄ → [the surface with 1 Ti in place of its Zn atom, and 2 Cl adsorbed] + ZnCl₂", "eV": {"r²SCAN+rVV10": -2.59, "HSE06-D3(BJ)": -2.88, "rev-vdW-DF2": -2.44, "RPBE": -2.15, "ωB97M-V": -2.93, "r²SCAN+rVV10 on a finer k-mesh": -2.55}, "agreement": "The 4 methods with dispersion agree on the sign, and span 0.49 eV, or 19% of r²SCAN+rVV10's value. RPBE, without dispersion, has the same sign as r²SCAN+rVV10."}], "states": {"about": "All of these are r²SCAN+rVV10's, unless a key names another method. An atom's number is its place in the cell, and a bonded neighbour is any atom within about 1.3 times the sum of the covalent radii. A slab's gap and edges are those of the whole thin slab at its k-points, surface states and underside included, so they aren't the material's own. Where a molecule has no bound empty level, its LUMO is a state of its box. The dipole is the whole cell's, and is positive where its positive end is on top. Numbers differ from state to state. Positions are those of the reacting atom, its ligands and their bonded neighbours, or of the atoms around a vacancy, with the vacuum along +z.", "each": [{"state": "the starting surface", "formula": "Zn₆₄O₆₄", "bonded_neighbours_Å": {"Zn115": "O123 1.84, O107 1.91, O110 1.91"}, "bonds_that_tie_it_to_the_surface_Å": {"Zn115": [1.84, 1.91, 1.91]}, "bader_charges_e": {"Zn115": 1.25}, "gap_eV": {"r²SCAN+rVV10": 1.26, "HSE06-D3(BJ)": 2.55}, "band_edges_from_the_vacuum_eV": {"r²SCAN+rVV10": {"highest_filled": -5.91, "lowest_empty": -4.65}, "HSE06-D3(BJ)": {"highest_filled": -6.72, "lowest_empty": -4.17}}, "dipole_e_Å": -0.02, "positions_Å": "O107 -3.77 9.94 14.35; O110 -5.47 7.20 14.35; Zn115 -3.92 8.13 14.97; O123 -2.39 7.18 15.32"}, {"state": "TiCl₄", "formula": "TiCl₄", "bonded_neighbours_Å": {"Ti1": "Cl3 2.17, Cl4 2.17, Cl5 2.17, Cl2 2.17"}, "bader_charges_e": {"Ti1": 2.03, "Cl5": -0.51}}, {"state": "the surface with 1 Ti in place of its Zn atom, and 2 Cl adsorbed", "formula": "TiZn₆₃O₆₄Cl₂", "other_starts_relaxed_by_dft_lie_higher_by_eV": [0.42, 0.42], "bonded_neighbours_Å": {"Ti128": "O122 1.76, O110 1.88, O107 1.88, Cl130 2.49, Cl129 2.49"}, "bonds_that_tie_it_to_the_surface_Å": {"Ti128": [1.76, 1.88, 1.88]}, "ligands'_bonds_to_metal_atoms_Å": ["Cl: Cl129–Zn117 2.33, Cl129–Ti128 2.49", "Cl: Cl130–Zn115 2.33, Cl130–Ti128 2.49"], "bader_charges_e": {"Ti128": 2.21, "Cl129": -0.63, "Cl130": -0.63, "sum over the ligands": -1.26}, "gap_eV": {"r²SCAN+rVV10": 1.33, "HSE06-D3(BJ)": 2.63}, "band_edges_from_the_vacuum_eV": {"r²SCAN+rVV10": {"highest_filled": -6.35, "lowest_empty": -5.02}, "HSE06-D3(BJ)": {"highest_filled": -7.19, "lowest_empty": -4.56}}, "dipole_e_Å": -0.33, "positions_Å": "O107 -3.85 9.78 14.29; O110 -5.37 7.33 14.29; Zn115 -2.37 10.86 15.39; Zn117 -5.68 5.53 15.39; O122 -2.69 7.36 15.11; Ti128 -4.16 8.28 15.37; Cl129 -5.38 7.03 17.15; Cl130 -3.58 9.92 17.15"}, {"state": "ZnCl₂", "formula": "ZnCl₂", "bonded_neighbours_Å": {"Zn1": "Cl3 2.05, Cl2 2.05"}, "bader_charges_e": {"Zn1": 1.09, "Cl2": -0.55, "Cl3": -0.55}, "homo_lumo_gap_eV": {"r²SCAN+rVV10": 5.9, "HSE06-D3(BJ)": 6.79}, "positions_Å": "Zn1 8.00 8.00 8.00; Cl2 9.57 6.68 8.10; Cl3 6.44 9.32 7.91"}]}, "run_times": ["r²SCAN+rVV10 relaxation in our DFT code, with the learned potential PET-MAD choosing the steps, 4 runs (128 to 130 atoms): 30 to 46 s each on 16 vCPUs (AMD EPYC).", "r²SCAN+rVV10 single point in our DFT code, with a search for lower electronic states, 6 runs (128 to 130 atoms): 71 to 237 s each on 16 vCPUs (AMD EPYC).", "search for low forms with the learned potential PET-MAD and D3(BJ), 3 runs (129 to 130 atoms): 1,136 to 2,804 s each on 16 vCPUs (AMD EPYC).", "search for low forms with the learned potential PET-MAD and D3(BJ), 2 runs (128 to 129 atoms): 1,570 to 2,413 s each on 32 vCPUs (AMD EPYC).", "rev-vdW-DF2 single point in our DFT code, with a search for lower electronic states, 2 runs (128 to 130 atoms): 40 to 49 s each on 16 vCPUs (AMD EPYC).", "RPBE single point in our DFT code, with a search for lower electronic states, 2 runs (128 to 130 atoms): 31 to 62 s each on 16 vCPUs (AMD EPYC).", "HSE06-D3(BJ) single point in our DFT code, with a search for lower electronic states (128 atoms): 13 s on one H200.", "ωB97M-V single point in our DFT code, with a search for lower electronic states, 2 runs (128 to 130 atoms): 30 to 35 s each on one H100.", "search for a molecule's low forms with the learned potential OrbMol-v2, 2 runs (3 to 5 atoms): 16 to 17 s each on 8 vCPUs (AMD EPYC).", "r²SCAN+rVV10 relaxation of a molecule in our DFT code, with the learned potential OrbMol-v2 choosing the steps, 2 runs (3 to 5 atoms): 15 to 16 s each on 16 vCPUs (AMD EPYC).", "r²SCAN+rVV10 single point of a molecule in our DFT code, with a search for lower electronic states, 4 runs (3 to 5 atoms): 37 to 67 s each on 8 vCPUs (AMD EPYC, Intel Xeon).", "rev-vdW-DF2 single point of a molecule in our DFT code, with a search for lower electronic states, 2 runs (3 to 5 atoms): 23 to 27 s each on 8 vCPUs (AMD EPYC).", "RPBE single point of a molecule in our DFT code, with a search for lower electronic states, 2 runs (3 to 5 atoms): 10 to 11 s each on 8 vCPUs (AMD EPYC).", "HSE06-D3(BJ) single point of a molecule in our DFT code, with a search for lower electronic states (5 atoms): 10 s on one H100.", "ωB97M-V single point of a molecule in our DFT code, with a search for lower electronic states (5 atoms): 16 s on one H200.", "HSE06-D3(BJ) single point in our DFT code, with a search for lower electronic states (130 atoms): 17 s on one H100.", "HSE06-D3(BJ) single point of a molecule in our DFT code, with a search for lower electronic states (3 atoms): 24 s on 8 vCPUs (AMD EPYC).", "ωB97M-V single point of a molecule in our DFT code, with a search for lower electronic states (3 atoms): 72 s on 8 vCPUs (AMD EPYC)."]}